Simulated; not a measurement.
{"formula": "Ba2GdInSe5", "space_group": "Cmc2_1", "property": "relaxed structure and ground state", "method": {"name": "r²SCAN", "program": "ABINIT 10.8.3", "in_general": "The crystal is relaxed with density functional theory in ABINIT, a plane-wave PAW code, using r²SCAN, a meta-GGA functional, with spin. DFT starts from a learned potential's guess (PET-MAD or PET-OMat) where that lies near the starting structure, and from the starting structure too where the guess goes far. A few collinear magnetic orders are tried wherever a moment survives, and the relaxation keeps the starting symmetry unless such an order lowers it. All this is at 0 K, for perfectly ordered crystals, without zero-point energy, spin–orbit coupling, a Hubbard U or long-range dispersion forces. ABINIT's PAW files are the JTH set, which was made with PBE."}, "caution": "Some of these results are doubtful; see the notes after them.", "structure": {"cell": {"a": 4.317, "b": 19.116, "c": 13.47}, "sites": [["Ba", "4a", 0, 0.1172, 0], ["Ba", "4a", 0, 0.1312, 0.3662], ["Gd", "4a", 0, 0.2103, 0.6623], ["In", "4a", 0, 0.4463, 0.245], ["Se", "4a", 0, 0.0493, 0.6335], ["Se", "4a", 0, 0.2911, 0.0216], ["Se", "4a", 0, 0.3136, 0.3117], ["Se", "4a", 0, 0.3557, 0.6804], ["Se", "4a", 0, 0.4958, 0.9138]], "relaxed_in": "r²SCAN", "starting_structure": "a measured one from the Crystallography Open Database", "before_relaxation": {"space_group": "Cmc2_1", "cell": {"a": 4.269, "b": 18.79, "c": 13.269}, "sites": [["Ba", "4a", 0, 0.1166, 0], ["Ba", "4a", 0, 0.1319, 0.3678], ["Gd", "4a", 0, 0.2109, 0.664], ["In", "4a", 0, 0.4485, 0.2447], ["Se", "4a", 0, 0.0491, 0.6321], ["Se", "4a", 0, 0.2909, 0.0217], ["Se", "4a", 0, 0.3138, 0.314], ["Se", "4a", 0, 0.3581, 0.6814], ["Se", "4a", 0, 0.495, 0.9157]]}}, "values": {"volume_Å3_per_atom": 30.87, "density_g_per_cm3": 5.63, "formation_energy_eV_per_atom": -1.896, "band_gap_eV": 1.52, "least_direct_gap_eV": 1.52, "magnetic_order": "ferromagnetic", "net_spin_moment_μB_per_formula_unit": 7.0, "largest_atomic_spin_moment_μB": 6.98}, "measured": ["Measured at 153 K: a = 4.269 Å, b = 18.790 Å and c = 13.269 Å (Yin et al., Inorganic Chemistry, 2012; COD 4329521). The relaxed volume is 4.4% larger. In the measured cell, the relaxed fractional coordinates put every atom within 0.05 Å of its measured place."], "notes_on_the_results": {"notes": ["Relaxed Ba₂GdInSe₅: space group Cmc2_1, 18 atoms in the primitive cell, 30.87 Å³ per atom, 5.63 g/cm³", "Neighbours: Ba1 and Ba2 have 8 Se at 3.29 to 3.93 Å [more Se from 4.66 Å]. Gd has 6 Se at 2.79 to 3.10 Å [GdSe₆ octahedron, uneven bonds, angles 84 to 97°]. In has 4 Se (1 at 2.53, 2 at 2.63 and 1 at 2.69 Å) [InSe₄, with angles of 96, 103, 110 and 120°]. Se1 has 2 In at 2.63 Å (110° apart), 1 Gd at 3.10 Å and 2 Ba at 3.65 and 3.93 Å. Se2 has 2 Gd at 2.87 Å (97° apart) and 3 Ba (1 at 3.34 and 2 at 3.35 Å). Se3 has 1 In at 2.69 Å, 2 Gd at 2.99 Å and 3 Ba (1 at 3.56 and 2 at 3.58 Å). Se4 has 1 Gd at 2.79 Å and 4 Ba (2 at 3.29 and 2 at 3.31 Å). Se5 has 1 In at 2.53 Å and 4 Ba (2 at 3.31 and 2 at 3.38 Å). The shortest Gd–In distance is 3.85 Å.", "Formation energy: −1.896 eV per atom, from bcc Ba (space group Im-3m), ferromagnetic hcp Gd (space group P6_3/mmc), fcc In (space group Fm-3m) and trigonal Se (space group P3_121).", "Magnetism: undecided, since the lowest states are too close to rank with confidence. One has opposed spins and no net moment, and the results here are for another, which is ferromagnetic, with a net moment of 7.00 μB per formula unit (μ₀M = 0.294 T). The moments within atomic spheres, whose radii are about 0.4 of each atom's shortest bond and so grow with it, are Gd 6.98 μB.", "No state is clearly lower than this one, of those found from five collinear starts (two more did not converge). On the structure relaxed from parallel spins, rougher runs with fewer k-points give the states these energies in meV per Gd, by the share of Gd–Gd pairs that are opposed: all at 7.23 Å and none at 9.80 Å, −0.1; parallel, 0; half at 7.23 Å and all at 9.80 Å, +0.3; half at 7.23 Å and none at 9.80 Å, +0.3. With the full k-points, and relaxed only where that promised a gain, the best other state lies 0.1 meV per Gd lower. That is within these runs' error, and here parallel spins are shown. In the rougher runs, an opposed order at +2.3 meV per Gd has a gap in r²SCAN that is 0.06 eV wider than parallel spins'. The list leaves out further states, from +2.3 up.", "Band gap (r²SCAN): 1.52 eV, direct, at Γ. Both edges belong to the majority spin."]}, "run_times": {"this_calculation": ["ABINIT, r²SCAN single point, 11 runs (spin-polarised): from 12 min (18 atoms, 10 k-points, light settings) to 7.6 h (18 atoms, 40 k-points) on 16 vCPUs, summing to 20 h.", "The learned potential PET-OMat, finite-difference Hessian to precondition DFT's relaxation (18 atoms): 10 s on 4 vCPUs (AMD EPYC).", "ABINIT, r²SCAN relaxation (18 atoms, 10 k-points, spin-polarised, 3 steps): 5.4 h on 16 vCPUs (Intel Xeon).", "ABINIT, r²SCAN single point, unfinished, 2 runs (36 atoms, spin-polarised, light settings): 8.0 h (12 k-points) and 8.0 h (6 k-points) on 16 vCPUs.", "ABINIT, r²SCAN single point with band energies (18 atoms, 40 k-points, bands at 59 k-points, spin-polarised): 6.9 h on 16 vCPUs (AMD EPYC).", "Together these used 769 vCPU-hours."]}}